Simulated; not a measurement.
{"series": "Guests making the same hops into vacancies of amorphous Ru₅₀Ta₅₀, in which only the guest changes", "guest": "Ge", "host": "amorphous Ru₅₀Ta₅₀", "what": "One Ge atom on a site of Ru or Ta, hopping into a vacancy of that site's element beside it. A real glass needn't diffuse by vacancies, which can close up, above all when it's warm.", "method": "Plane-wave PAW DFT in our DFT code, in neutral cells at the host's own lattice, with a Gaussian smearing of 0.1 eV and no vibrational terms. r²SCAN relaxed the atoms to about 0.025 eV/Å, and ran climbing-image elastic bands to 0.06, at the one k-point (¼, ¼, ¼) and without the program's default test that a top has only one unstable direction. Its energies are single points with a search for lower electronic states, on a shifted 2×2×2 mesh, with a smooth cutoff centred on 510 eV, and are extrapolated to no smearing. PBEsol and RPBE have the same structures, scaled to the host's volume in that functional, with no relaxation or search of their own, so a very low barrier can come out negative. They start from r²SCAN's state, or for a foreign guest from V to Ni afresh, with a moment on it.", "search": "The learned potential PET-MAD-S 1.6 tried 24 random vacancies, each with up to three of its nearest like atoms. 15 stayed open at both ends of a hop with a barrier, and each took its easiest such hop. r²SCAN ran 12 of them for the host's own atom, and these are among those that it confirmed. So they aren't a fair sample of all its sites, and probably favour that atom over a guest. A guest starts from that atom's band. The potential also relaxed three bowed paths for it, and r²SCAN ran the lowest that went another way, if that was about as low. Other neighbours' hops, and the vacancy's way back round the guest, weren't tried.", "definitions": "The substitution energy is that of exchanging a host atom for the guest, with both elements as reservoirs. It and the binding count from any lower state to which the host relaxed once its atom was put back (host_settled_by_eV). A vacancy's formation energy is against its own element too. The binding is positive where the guest makes the vacancy cheaper to form. The barrier is the path's top over its start. The activation over the host's own atom is the guest's barrier, less that atom's on the same hop and less the binding. An element's reference is its crystal, relaxed in each functional: diamond-type Ge; hexagonal close-packed Ru; body-centred cubic Ta. A rate is (kT/h) exp(−barrier/kT), with that prefactor assumed, for a guest that is already at the start. It ignores the hop back, and so is no rate of diffusion. Neighbours lie within 0.45 Å of the sum of the two covalent radii. Charges and volumes are Bader's, and are null where the program warned of unstable basins at or beside the guest, and for Be, whose charges proved erratic. Moments are Hirshfeld's, and in a host that is otherwise no magnet a small one on the cell alone may be an artefact. atoms_near lists those within 3.6 Å of the guest, by their x, y and z from it in Å. band is at the one k-point, and gives each image's distance of the guest from its start in Å, and its energy in eV. Of the other bands, an unfinished one was usually stopped as too high, so its top is no saddle, and one to no well ends under 0.05 eV below its top. band's_warnings are the program's own codes. estimated_change_at_a_relaxed_volume_eV comes from the pressures and the bulk modulus, and isn't included in any value.", "lab_check": "This missed its check. In 14 cases in glasses of metals alone, changes between guests in the main method's mean activation over the host's own atom were set against those in measured activation energies of diffusion (Hahn et al., 1987; Dörner and Mehrer, 1991; Sharma et al., 1994; Faupel et al., 2003). They were off by a mean of 0.28 eV, or 99% of their measured size, and 3 of the 6 over 0.3 eV had the right sign. No barrier, binding, substitution energy or vacancy's energy was checked by itself.", "known_errors": "Sites differ, and one guest's barriers in one host scatter by a median 60% of their mean. A missed path leaves a barrier too high. Twice as many bowed paths from another seed moved 48 barriers by a mean of 0.000 eV (0.0% of their mean size). Going from the one k-point to the mesh moved 1309 barriers of voids and vacancies by a mean of 0.05 eV (5% of their mean size), and a 3×3×3 mesh then moved 16 voids' barriers by a mean of 0.02 eV (1% of their mean size). VASP's r²SCAN, on the same structures, differed from 23 barriers by a mean of 0.005 eV (0.5% of their mean size). The test of a top's order left 13 voids' barriers unchanged, 12 of them in metallic glasses. Three more, in trial cells of nitrides, gave no comparison, as the repeat found a lower start. No larger cell was tried.", "the_host": {"cells": "3 periodic cells with no surface, chosen from four or five for a low energy and no strong Bragg peak, though so small a cell can be partly ordered or demixed. Learned potentials quenched them from the melt (NEP89, under 1 GPa, at about 9 K/ps; PET-MAD-S 1.6 at about 60 and 70 K/ps). The learned PET-MAD-S 1.6 annealed each briefly and kept whichever of 550 or more local disturbances, swaps of unlike atoms among them, lowered it, and r²SCAN relaxed it to about zero stress. Such a glass can still settle further, and a deposited film can be more porous, less pure or crystalline.", "atoms_in_a_cell": {"Ru": 50, "Ta": 50}, "in_r²SCAN_without_spin": {"density_g_cm3": 14.5, "one_cell's_rough_bulk_modulus_GPa": 250, "states_at_the_Fermi_level_per_eV_and_atom": 0.72, "mean_Bader_charges_e": {"Ru": -1.0, "Ta": 1.0}}}, "over_the_hops": {"on_Ru_sites": {"substitution_energy_eV": {"count": 2, "mean": {"r²SCAN": -0.36, "PBEsol": -0.52, "RPBE": -0.27}, "r²SCAN's_range": [-0.41, -0.31], "r²SCAN's_standard_error": 0.05, "methods'_agreement_beyond_0.05_eV": {"on_each_member's_sign": {"agree": 2, "disagree": 0}, "on_each_pair's_order": {"agree": 1, "disagree": 0}}}, "binding_to_the_vacancy_eV": {"count": 1, "mean": {"r²SCAN": 0.22, "PBEsol": 0.23, "RPBE": 0.22}, "methods'_agreement_beyond_0.05_eV": {"on_each_member's_sign": {"agree": 1, "disagree": 0}}}, "barrier_eV": {"count": 1, "mean": {"r²SCAN": 1.06, "PBEsol": 0.94, "RPBE": 0.89}, "methods'_agreement_beyond_0.05_eV": {"on_each_member's_sign": {"agree": 1, "disagree": 0}}}, "activation_over_the_host's_own_atom_eV": {"count": 1, "mean": {"r²SCAN": -0.35, "PBEsol": -0.37, "RPBE": -0.37}, "methods'_agreement_beyond_0.05_eV": {"on_each_member's_sign": {"agree": 1, "disagree": 0}}}}, "on_Ta_sites": {"substitution_energy_eV": {"count": 2, "mean": {"r²SCAN": 0.25, "PBEsol": 0.06, "RPBE": 0.25}, "r²SCAN's_range": [-0.11, 0.61], "r²SCAN's_standard_error": 0.36, "methods'_agreement_beyond_0.05_eV": {"on_each_member's_sign": {"agree": 2, "disagree": 0}, "on_each_pair's_order": {"agree": 1, "disagree": 0}}}, "binding_to_the_vacancy_eV": {"count": 1, "mean": {"r²SCAN": 0.42, "PBEsol": 0.46, "RPBE": 0.4}, "methods'_agreement_beyond_0.05_eV": {"on_each_member's_sign": {"agree": 1, "disagree": 0}}}, "barrier_eV": {"count": 2, "mean": {"r²SCAN": 0.48, "PBEsol": 0.41, "RPBE": 0.44}, "r²SCAN's_range": [0.29, 0.68], "r²SCAN's_standard_error": 0.2, "methods'_agreement_beyond_0.05_eV": {"on_each_member's_sign": {"agree": 2, "disagree": 0}, "on_each_pair's_order": {"agree": 1, "disagree": 0}}}, "activation_over_the_host's_own_atom_eV": {"count": 1, "mean": {"r²SCAN": -1.31, "PBEsol": -1.22, "RPBE": -1.23}, "methods'_agreement_beyond_0.05_eV": {"on_each_member's_sign": {"agree": 1, "disagree": 0}}}}}, "hops": [{"hop": 1, "cell": 1, "between_sites_of": "Ru", "no_barrier": "The guest hardly rests at its start, as its path rises by under 0.05 eV, on the band or in the single points.", "no_binding": "The pair falls from its start with hardly any barrier, so that is no resting place.", "substitution_energy_eV": {"r²SCAN": -0.41, "PBEsol": -0.56, "RPBE": -0.32}, "barrier_of_the_host's_own_atom_eV": {"r²SCAN": 0.21, "PBEsol": 0.24, "RPBE": 0.19}, "vacancy's_formation_energy_with_no_guest_eV": {"r²SCAN": 2.15, "PBEsol": 2.3, "RPBE": 2.03}, "in_r²SCAN": {"with_no_vacancy": {"distance_from_the_site_Å": 0.2, "neighbours": {"Ru": {"count": 4, "shortest_Å": 2.5, "mean_Å": 2.54}, "Ta": {"count": 6, "shortest_Å": 2.67, "mean_Å": 2.82}}, "charge_e": -0.44, "volume_Å³": 14.8, "moment_μB": 0.0}, "at_the_start": {"neighbours": {"Ru": {"count": 3, "shortest_Å": 2.43, "mean_Å": 2.63}, "Ta": {"count": 6, "shortest_Å": 2.59, "mean_Å": 2.78}}, "charge_e": -0.63, "volume_Å³": 17.2, "moment_μB": 0.0, "atoms_near": "Ru -1.87 -1.37 -0.73; Ta 0.34 2.25 1.23; Ru 2.35 -1.14 -0.54; Ta 0.16 -0.89 -2.53; Ta 1.85 1.58 -1.34; Ru -0.98 -1.89 1.83; Ta -2.46 0.64 1.30; Ta 1.71 -0.60 2.21; Ta 0.29 -2.92 -0.09; Ru 2.94 1.38 0.98; Ru -0.38 0.46 3.35"}}}, {"hop": 2, "cell": 1, "between_sites_of": "Ta", "no_binding": "Beside the vacancy the guest led to an arrangement that is lower for the host's own atom too, and that gain would count as binding.", "barrier_eV": {"r²SCAN": 0.68, "PBEsol": 0.57, "RPBE": 0.64}, "end_over_start_eV": {"r²SCAN": 0.03, "PBEsol": -0.1, "RPBE": 0.03}, "substitution_energy_eV": {"r²SCAN": -0.11, "PBEsol": -0.26, "RPBE": -0.08}, "barrier_of_the_host's_own_atom_eV": {"r²SCAN": 0.49, "PBEsol": 0.47, "RPBE": 0.48}, "vacancy's_formation_energy_with_no_guest_eV": {"r²SCAN": 2.5, "PBEsol": 2.61, "RPBE": 2.3}, "log10_of_the_hop's_rate_per_s": {"100 °C": {"r²SCAN": 3.7, "PBEsol": 5.2, "RPBE": 4.2, "spread": 1.5}, "400 °C": {"r²SCAN": 8.1, "PBEsol": 8.9, "RPBE": 8.3, "spread": 0.8}}, "in_r²SCAN": {"with_no_vacancy": {"distance_from_the_site_Å": 0.5, "neighbours": {"Ru": {"count": 4, "shortest_Å": 2.55, "mean_Å": 2.64}, "Ta": {"count": 5, "shortest_Å": 2.63, "mean_Å": 2.79}}, "charge_e": -0.54, "volume_Å³": 16.7, "moment_μB": 0.0}, "at_the_start": {"neighbours": {"Ru": {"count": 6, "shortest_Å": 2.58, "mean_Å": 2.75}, "Ta": {"count": 5, "shortest_Å": 2.61, "mean_Å": 2.86}}, "charge_e": -0.37, "volume_Å³": 15.9, "moment_μB": 0.0, "atoms_near": "Ru -2.49 -0.48 0.44; Ru 0.35 -1.02 2.37; Ta 1.69 -0.53 -1.92; Ru -1.65 2.12 -0.11; Ru 1.47 -2.30 0.02; Ta -1.08 1.12 2.29; Ru -0.90 -2.18 -1.66; Ta -1.49 0.19 -2.48; Ta 0.51 2.20 -1.86; Ru 2.33 1.83 0.45; Ta -1.09 -2.72 0.97; Ta 0.43 3.38 0.72; Ru 3.55 -0.32 0.03"}, "at_the_top": {"neighbours": {"Ru": {"count": 5, "shortest_Å": 2.34, "mean_Å": 2.53}, "Ta": {"count": 3, "shortest_Å": 2.91, "mean_Å": 3.06}}, "charge_e": 0.01, "volume_Å³": 16.6, "moment_μB": 0.0, "atoms_near": "Ru -1.11 -1.63 1.25; Ru 1.98 -0.24 -1.38; Ru 0.84 2.13 -0.95; Ru -0.34 2.00 1.70; Ru -0.12 -2.43 -1.32; Ta -2.66 0.84 0.84; Ta -0.15 -0.50 -3.08; Ta 2.06 -2.37 0.31; Ru 3.11 1.20 0.79; Ta -1.28 3.25 -0.43"}, "moving_most_across_the_top": "the guest", "at_the_end": {"neighbours": {"Ru": {"count": 6, "shortest_Å": 2.48, "mean_Å": 2.66}, "Ta": {"count": 4, "shortest_Å": 2.76, "mean_Å": 3.03}}, "charge_e": -0.16, "volume_Å³": 15.7, "moment_μB": 0.0}, "jump_Å": 3.39, "neighbours_left_behind": 8, "other_atoms_that_moved_over_1_Å": [], "band": [[0.0, 0.0], [0.1, 0.03], [0.6, 0.32], [1.1, 0.55], [1.6, 0.64], [2.1, 0.67], [2.3, 0.57], [2.9, 0.28], [3.4, 0.05]], "moved_with_spin": false, "rise_in_the_cell's_pressure_from_start_to_top_GPa": -0.03, "estimated_change_at_a_relaxed_volume_eV": {"barrier": 0.0}}}, {"hop": 3, "cell": 2, "between_sites_of": "Ru", "barrier_eV": {"r²SCAN": 1.06, "PBEsol": 0.94, "RPBE": 0.89}, "end_over_start_eV": {"r²SCAN": 0.84, "PBEsol": 0.84, "RPBE": 0.79}, "substitution_energy_eV": {"r²SCAN": -0.31, "PBEsol": -0.48, "RPBE": -0.22}, "binding_to_the_vacancy_eV": {"r²SCAN": 0.22, "PBEsol": 0.23, "RPBE": 0.22}, "activation_over_the_host's_own_atom_eV": {"r²SCAN": -0.35, "PBEsol": -0.37, "RPBE": -0.37}, "barrier_of_the_host's_own_atom_eV": {"r²SCAN": 1.19, "PBEsol": 1.08, "RPBE": 1.04}, "vacancy's_formation_energy_with_no_guest_eV": {"r²SCAN": 2.29, "PBEsol": 2.21, "RPBE": 2.06}, "log10_of_the_hop's_rate_per_s": {"100 °C": {"r²SCAN": -1.4, "PBEsol": 0.2, "RPBE": 0.9, "spread": 2.3}, "400 °C": {"r²SCAN": 5.2, "PBEsol": 6.1, "RPBE": 6.5, "spread": 1.3}}, "in_r²SCAN": {"with_no_vacancy": {"distance_from_the_site_Å": 0.1, "neighbours": {"Ru": {"count": 5, "shortest_Å": 2.45, "mean_Å": 2.64}, "Ta": {"count": 7, "shortest_Å": 2.76, "mean_Å": 2.92}}, "charge_e": -0.47, "volume_Å³": 15.4, "moment_μB": 0.0}, "at_the_start": {"neighbours": {"Ru": {"count": 4, "shortest_Å": 2.56, "mean_Å": 2.66}, "Ta": {"count": 7, "shortest_Å": 2.73, "mean_Å": 2.91}}, "charge_e": -0.59, "volume_Å³": 17.3, "moment_μB": 0.0, "atoms_near": "Ru -0.91 -0.91 -2.22; Ru -0.17 0.22 2.55; Ru 1.68 -1.62 1.39; Ta 2.32 1.13 0.91; Ru -1.99 1.49 -1.25; Ta 0.08 2.81 -0.14; Ta 0.46 -2.68 -0.75; Ta -2.68 -0.92 -0.25; Ta 0.83 1.19 -2.54; Ta -2.21 1.67 1.33; Ta -0.98 -2.39 1.85"}, "at_the_top": {"neighbours": {"Ru": {"count": 3, "shortest_Å": 2.52, "mean_Å": 2.65}, "Ta": {"count": 5, "shortest_Å": 2.63, "mean_Å": 2.88}}, "charge_e": -0.38, "volume_Å³": 18.1, "moment_μB": 0.0, "atoms_near": "Ru 0.55 -1.51 1.94; Ru -1.94 -0.54 -1.56; Ta 1.21 1.32 1.92; Ta -0.55 1.62 -2.07; Ta -0.91 -2.61 -0.13; Ru 1.43 2.43 -0.54; Ta -1.14 2.88 0.61; Ta 2.04 -2.44 -0.22; Ru -1.33 0.38 2.96; Ru -0.11 -2.32 -2.58; Ta 3.49 0.20 -0.56"}, "moving_most_across_the_top": "the guest", "at_the_end": {"neighbours": {"Ru": {"count": 4, "shortest_Å": 2.68, "mean_Å": 2.79}, "Ta": {"count": 7, "shortest_Å": 2.66, "mean_Å": 2.85}}, "charge_e": -0.68, "volume_Å³": 17.7, "moment_μB": 0.0}, "jump_Å": 2.91, "neighbours_left_behind": 7, "other_atoms_that_moved_over_1_Å": [], "band": [[0.0, 0.0], [0.1, 0.06], [0.3, 0.21], [0.9, 0.76], [1.5, 1.01], [2.1, 0.72], [2.4, 0.64], [2.5, 0.83], [2.7, 0.91], [2.8, 0.9], [2.9, 0.81]], "band's_warnings": ["neb_end_point"], "moved_with_spin": false, "rise_in_the_cell's_pressure_from_start_to_top_GPa": 0.13, "estimated_change_at_a_relaxed_volume_eV": {"barrier": 0.0}}}, {"hop": 4, "cell": 3, "between_sites_of": "Ta", "barrier_eV": {"r²SCAN": 0.29, "PBEsol": 0.26, "RPBE": 0.24}, "end_over_start_eV": {"r²SCAN": -0.08, "PBEsol": -0.1, "RPBE": -0.07}, "substitution_energy_eV": {"r²SCAN": 0.61, "PBEsol": 0.37, "RPBE": 0.58}, "binding_to_the_vacancy_eV": {"r²SCAN": 0.42, "PBEsol": 0.46, "RPBE": 0.4}, "activation_over_the_host's_own_atom_eV": {"r²SCAN": -1.31, "PBEsol": -1.22, "RPBE": -1.23}, "barrier_of_the_host's_own_atom_eV": {"r²SCAN": 1.18, "PBEsol": 1.02, "RPBE": 1.07}, "vacancy's_formation_energy_with_no_guest_eV": {"r²SCAN": 3.33, "PBEsol": 3.53, "RPBE": 3.11}, "log10_of_the_hop's_rate_per_s": {"100 °C": {"r²SCAN": 9.0, "PBEsol": 9.4, "RPBE": 9.6, "spread": 0.6}, "400 °C": {"r²SCAN": 11.0, "PBEsol": 11.2, "RPBE": 11.3, "spread": 0.3}}, "in_r²SCAN": {"with_no_vacancy": {"distance_from_the_site_Å": 0.5, "neighbours": {"Ru": {"count": 8, "shortest_Å": 2.5, "mean_Å": 2.69}, "Ta": {"count": 3, "shortest_Å": 2.74, "mean_Å": 2.95}}, "charge_e": -0.06, "volume_Å³": 14.3, "moment_μB": 0.0}, "at_the_start": {"neighbours": {"Ru": {"count": 8, "shortest_Å": 2.47, "mean_Å": 2.69}, "Ta": {"count": 2, "shortest_Å": 2.82, "mean_Å": 3.07}}, "charge_e": -0.02, "volume_Å³": 15.7, "moment_μB": 0.0, "atoms_near": "Ru -2.29 0.63 0.69; Ru 1.42 -1.94 0.76; Ru -1.64 -0.11 -2.00; Ru 1.11 1.11 -2.06; Ru 1.13 -1.56 -1.97; Ru -0.95 -1.06 2.38; Ru -0.74 2.66 -0.34; Ta 1.89 0.44 2.04; Ru -0.50 1.89 2.35; Ta 3.22 -0.43 -0.74"}, "at_the_top": {"neighbours": {"Ru": {"count": 5, "shortest_Å": 2.43, "mean_Å": 2.5}, "Ta": {"count": 2, "shortest_Å": 3.28, "mean_Å": 3.3}}, "charge_e": 0.13, "volume_Å³": 16.5, "moment_μB": 0.0, "atoms_near": "Ru 2.04 -1.00 0.87; Ru -1.10 0.87 -1.99; Ru -1.66 1.64 0.78; Ru -0.35 -0.10 2.52; Ru 1.71 -0.58 -1.89; Ru 1.66 2.08 -1.87; Ta 1.29 -2.93 -0.73; Ta -0.23 -1.77 -2.80; Ta -3.30 0.19 -0.70; Ta 2.34 1.38 2.03"}, "moving_most_across_the_top": "the guest", "at_the_end": {"neighbours": {"Ru": {"count": 7, "shortest_Å": 2.52, "mean_Å": 2.75}, "Ta": {"count": 5, "shortest_Å": 2.96, "mean_Å": 3.14}}, "charge_e": -0.05, "volume_Å³": 16.0, "moment_μB": 0.0}, "jump_Å": 2.54, "neighbours_left_behind": 6, "other_atoms_that_moved_over_1_Å": [], "band": [[0.0, 0.0], [0.3, 0.06], [0.8, 0.23], [1.1, 0.26], [1.6, 0.21], [1.9, 0.11], [2.3, -0.01], [2.5, -0.08]], "moved_with_spin": false, "rise_in_the_cell's_pressure_from_start_to_top_GPa": 0.04, "estimated_change_at_a_relaxed_volume_eV": {"barrier": 0.0}}}], "run_times": ["r²SCAN relaxations and elastic bands in our DFT code, for a hop into a vacancy, 4 runs (99 atoms): 35 to 49 s each on one H200.", "searches for lower electronic states, and single points in r²SCAN, PBEsol and RPBE, in our DFT code, 7 runs (99 to 100 atoms): 46 to 170 s each on one H200.", "a search for paths on the learned potential PET-MAD-S 1.6, 4 runs (99 atoms): 607 to 831 s each on 4 vCPUs (AMD EPYC).", "r²SCAN relaxations and elastic bands in our DFT code, for a hop into a vacancy, 4 runs (99 atoms): 34 to 52 s each on one H100.", "searches for lower electronic states, and single points in r²SCAN, PBEsol and RPBE, in our DFT code, 8 runs (99 to 100 atoms): 62 to 186 s each on one H100.", "r²SCAN relaxations in our DFT code, of a guest on the host's site, 4 runs (100 atoms): 727 to 952 s each on 8 vCPUs (Intel Xeon).", "r²SCAN relaxation of an element's crystal in our DFT code, 3 runs (1 to 2 atoms): 7 to 12 s each on 8 vCPUs (AMD EPYC).", "PBEsol relaxation of an element's crystal in our DFT code, 3 runs (1 to 2 atoms): 6 to 9 s each on 8 vCPUs (AMD EPYC).", "RPBE relaxation of an element's crystal in our DFT code, 3 runs (1 to 2 atoms): 7 to 9 s each on 8 vCPUs (AMD EPYC)."]}